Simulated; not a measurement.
{"formula": "BaZnOS", "space_group": "Cmcm", "property": "relaxed structure and ground state", "method": {"name": "r²SCAN+D3", "program": "dft", "in_general": "The crystal is relaxed with density functional theory in a plane-wave PAW code, using r²SCAN+D3, with spin. That is r²SCAN, a meta-GGA functional, with the D3(BJ) correction for dispersion forces. DFT starts from a learned potential's guess (PET-MAD or PET-OMat) where that lies near the starting structure, and from the starting structure too where the guess goes far. A few collinear magnetic orders are tried wherever a moment survives, and the relaxation keeps the starting symmetry unless such an order lowers it. All this is at 0 K, for perfectly ordered crystals, without zero-point energy, spin–orbit coupling or a Hubbard U. D3 adds an attraction between pairs of atoms, whose strength goes by their elements and their numbers of neighbours. It is used with Becke–Johnson damping and without its three-body term. D4 has one, but its pair terms differ too, since they depend on charges and have other fitted numbers. In the binding between layers, chains or molecules, that difference outweighed the triples in about half of 38 crystals that we compared. For some elements the pairs' strength can change abruptly with the number of neighbours, which put steps of up to 75 meV per atom in the energies of their measured crystals as we scaled the cells. Such steps turned up with Cr, Mn, Fe, Co, Ni, Ge, Mo, Tc, Ru, Pd, In, Sn, W, Re, Tl and Pb, though seldom with some of them."}, "structure": {"cell": {"a": 3.936, "b": 12.815, "c": 6.091}, "sites": [["Ba", "4c", 0, 0.3929, 0.25], ["Zn", "4c", 0, 0.098, 0.25], ["O", "4a", 0, 0, 0], ["S", "4c", 0, 0.6931, 0.25]], "relaxed_in": "r²SCAN+D3", "starting_structure": "a measured one from the Crystallography Open Database", "before_relaxation": {"space_group": "Cmcm", "cell": {"a": 3.962, "b": 12.854, "c": 6.117}, "sites": [["Ba", "4c", 0, 0.3921, 0.25], ["Zn", "4c", 0, 0.0978, 0.25], ["O", "4a", 0, 0, 0], ["S", "4c", 0, 0.6939, 0.25]]}}, "values": {"volume_Å3_per_atom": 19.2, "density_g_per_cm3": 5.42, "formation_energy_eV_per_atom": -2.086, "band_gap_eV": 2.66, "least_direct_gap_eV": 3.04, "magnetic_order": "none"}, "measured": ["Measured at 240 K: a = 3.962 Å, b = 12.854 Å and c = 6.117 Å (Broadley et al., Inorganic Chemistry, 2005; COD 4310117). The relaxed volume is 1.4% smaller. In the measured cell, the relaxed fractional coordinates put every atom within 0.01 Å of its measured place."], "notes_on_the_results": {"notes": ["Relaxed BaZnOS: space group Cmcm, 8 atoms in the primitive cell, 19.20 Å³ per atom, 5.42 g/cm³", "Neighbours: Ba has 4 O at 2.84 Å and 4 S (2 at 3.23 and 2 at 3.24 Å) [1 more S at 3.85 Å]. Zn has 2 O at 1.97 Å (101° apart) and 2 S at 2.31 Å [ZnO₂S₂ tetrahedron, angles 101 to 116°]. O has 2 Zn at 1.97 Å (180° apart) and 4 Ba at 2.84 Å. S has 2 Zn at 2.31 Å (116° apart) and 4 Ba (2 at 3.23 and 2 at 3.24 Å). The shortest Ba–Zn distance is 3.28 Å, Ba–Ba 3.94 Å and Zn–Zn 3.94 Å.", "Formation energy: −2.086 eV per atom, from bcc Ba (space group Im-3m), hcp Zn (space group P6_3/mmc), O₂ molecules and orthorhombic S₈ (space group Fddd).", "Magnetism: no moments survive from a start with parallel spins.", "Band gap (r²SCAN+D3): 2.66 eV, indirect, from Γ to the zone-boundary point k = (0, 1, 0). The least direct gap is 3.04 eV, at Γ. Here k is in the reciprocal axes of the conventional cell."]}, "run_times": {"this_calculation": ["r²SCAN+D3 single point, 2 runs (8 atoms): 8 s (60 k-points, spin-polarised) and 12 s (240 k-points) on 4 vCPUs (Intel Xeon).", "r²SCAN+D3 relaxation (8 atoms, 60 k-points, 6 steps): 13 s on 4 vCPUs (Intel Xeon).", "r²SCAN+D3 single point with band energies, 2 runs (8 atoms, 60 k-points): 11 s (bands at 8 k-points) and 13 s (bands at 83 k-points) on 4 vCPUs (Intel Xeon).", "s-dftd3, D3 dispersion energies at several volumes (8 atoms): 1 s on 4 vCPUs (AMD EPYC).", "Together these used 3.9 vCPU-minutes."]}}